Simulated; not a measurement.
{"formula": "C18H6F10", "space_group": "P-1", "property": "relaxed structure and formation energy", "method": {"name": "r²SCAN+rVV10", "program": "dft", "known_error": "On molecular and organic crystals with hydrogen in our tests, none with a Hubbard U, it put 14 formation energies 0.1 eV per atom below their measured enthalpies, and made volumes 5% too small, on average. Its competing phases and elements may have used any of our builds. Put on one zero, their energies agreed within 0.13 meV per atom in nine of ten, but about one magnetic run in fifty ended in another state."}, "notes": ["A learned potential took the relaxation's first steps, and DFT finished it. No distortion of lower symmetry was looked for, except any that an order of spins or orbitals brings, so the crystal may be unstable against one.", "The hull is built from a list of measured and predicted phases of these elements, in the same method. Most of those were relaxed by a learned potential and then loosely by DFT, which in a few left the potential's cell as it was.", "The cohesive energy is relative to free atoms, and not to free molecules.", "An organic compound can lie far above the hull and still keep, since its bonds change only over high barriers.", "The groups are judged by their atoms' distances, and leave out bonds to metals.", "A label such as C1 counts that element's sites, in the structure's order.", "The formation energy is relative to graphite, H₂ molecules and F₂ molecules.", "Our list of phases has no other structure of this formula, so none was compared."], "caution": "Some of these results are doubtful; see the notes after them.", "values": {"formation_energy_eV_per_atom": -0.528, "energy_above_hull_meV_per_atom": 364, "cohesive_energy_eV_per_atom": 5.28, "band_gap_eV": 1.79, "gap_is_direct": true, "least_direct_gap_eV": 1.79, "density_g_per_cm3": 1.9, "volume_Å3_per_atom": 10.58, "magnetic_order": "none", "covalent_groups_of_non_metals_per_formula_unit": {"C18H6F10": 1}, "dimensions_of_bonding": 0, "is_polar": false, "nearest_neighbours_Å": {"C–H": 1.08, "C–F": 1.33, "C–C": 1.36}, "neighbours": {"C1, C3, C5, C6 and C7": "1 F at 1.33 to 1.34 Å and 2 C at 1.38 to 1.41 Å", "C2": "3 C (1 at 1.40, 1 at 1.41 and 1 at 1.44 Å)", "C4, C8 and C9": "1 H at 1.08 to 1.09 Å and 2 C at 1.36 to 1.44 Å (C–C–C 122 to 128°)", "H1, H2 and H3": "1 C at 1.08 to 1.09 Å", "F1, F2, F3, F4 and F5": "1 C at 1.33 to 1.34 Å"}, "lowest_mixture_of_other_formulas": [{"formula": "C", "share_of_atoms": 0.5}, {"formula": "HF", "space_group": "Cmc2_1", "share_of_atoms": 0.353, "formation_energy_eV_per_atom": -1.678, "structure_is_from": "our own calculations"}, {"formula": "CF4", "space_group": "C2/c", "share_of_atoms": 0.147, "formation_energy_eV_per_atom": -2.036, "structure_is_from": "the Materials Project"}], "energy_above_that_mixture_meV_per_atom": 364}, "measured": ["Measured at 183 K: a = 5.939 Å, b = 8.102 Å, c = 8.559 Å, α = 80.34°, β = 78.54° and γ = 73.54° (Sonoda et al., The journal of physical chemistry. A, 2007; COD 1505114). The relaxed volume is 6.4% smaller. In the measured cell, the relaxed fractional coordinates put every atom but H within 0.08 Å of its measured place, and every H within 0.19 Å. A measured place of H is often rough, above all where it was found with X-rays, which hardly see H and put it too near the atom that it is bonded to.", "Measured: volume 11.31 Å³/atom (183 K, diffraction)."], "structure": {"cell": {"a": 5.757, "b": 8.052, "c": 8.394, "alpha": 78.66, "beta": 76.05, "gamma": 74.28}, "sites": [["C", "2i", 0.007, 0.2749, 0.225], ["C", "2i", 0.0342, 0.9618, 0.2667], ["C", "2i", 0.1126, 0.1059, 0.2854], ["C", "2i", 0.1347, 0.7819, 0.3257], ["C", "2i", 0.1618, -0.0026, 0.8177], ["C", "2i", 0.1862, 0.6909, 0.8575], ["C", "2i", 0.2708, 0.8292, 0.8789], ["C", "2i", 0.3242, 0.716, 0.4072], ["C", "2i", 0.4055, 0.5342, 0.459], ["H", "2i", 0.0453, 0.6905, 0.2998], ["H", "2i", 0.3107, 0.4466, 0.4313], ["H", "2i", 0.4212, 0.8007, 0.4363], ["F", "2i", 0.0882, 0.4066, 0.2483], ["F", "2i", 0.2494, 0.1259, 0.8428], ["F", "2i", 0.2887, 0.5283, 0.9137], ["F", "2i", 0.2954, 0.085, 0.3661], ["F", "2i", 0.4552, 0.8003, 0.9581]], "relaxed_in": "r²SCAN+rVV10", "before_relaxation": {"source": "a measured one from the Crystallography Open Database", "space_group": "P-1", "cell": {"a": 5.939, "b": 8.102, "c": 8.559, "alpha": 80.34, "beta": 78.54, "gamma": 73.54}, "sites": [["C", "2i", 0.0088, 0.2694, 0.2258], ["C", "2i", 0.0368, 0.9607, 0.2693], ["C", "2i", 0.1138, 0.1029, 0.2864], ["C", "2i", 0.1385, 0.7806, 0.3298], ["C", "2i", 0.1557, 0.0005, 0.8139], ["C", "2i", 0.181, 0.6983, 0.8557], ["C", "2i", 0.263, 0.8341, 0.8753], ["C", "2i", 0.3257, 0.7161, 0.4065], ["C", "2i", 0.4075, 0.5338, 0.4613], ["H", "2i", 0.0616, 0.6988, 0.3124], ["H", "2i", 0.3242, 0.4574, 0.4408], ["H", "2i", 0.4086, 0.7934, 0.4258], ["F", "2i", 0.0885, 0.4016, 0.2475], ["F", "2i", 0.2414, 0.129, 0.8374], ["F", "2i", 0.2821, 0.5364, 0.9135], ["F", "2i", 0.2944, 0.0828, 0.3669], ["F", "2i", 0.4457, 0.8069, 0.9547]]}}, "notes_on_the_results": {"notes": ["Its volume ends 6% smaller than in the measured structure from which it began. The calculation leaves out thermal and zero-point expansion.", "The strongest bonds, judged by their lengths, form separate C₁₈H₆F₁₀ groups, and the shortest contact between those is H–F at 2.34 Å. Between atoms other than H it is F–F at 2.80 Å.", "No moments survive from a start with parallel spins.", "The band gap is direct, at the zone-boundary point k = (0, 0.5, 0.5). The valence bands are as high at the zone-boundary point k = (0.5, 0, 0.5), to within 0.01 eV. Here k is in the reciprocal axes of the conventional cell.", "In our tests on crystals of molecules, so narrow a gap in r²SCAN+rVV10 was typically 25 to 40% narrower than HSE06's, which may itself be too narrow."]}, "run_times": {"relaxation_and_ground_state": ["The learned potential PET-MAD, first guess at the structure, which DFT may not use (34 atoms): 21 s on 4 vCPUs (AMD EPYC).", "r²SCAN+rVV10 single point (34 atoms, 24 k-points, spin-polarised): 8 s on 16 vCPUs (AMD EPYC).", "r²SCAN+rVV10 relaxation, 3 runs (34 atoms): from 15 s (120 k-points, 2 steps) to 28 s (24 k-points, 15 steps) on 16 vCPUs (AMD EPYC), summing to 60 s.", "r²SCAN+rVV10 single point with band energies, 3 runs (34 atoms, 36 k-points): from 7 s (bands at 15 k-points) to 16 s (bands at 131 k-points) on 16 vCPUs (AMD EPYC), summing to 32 s.", "Together these used 28 vCPU-minutes."]}}